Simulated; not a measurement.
{"formula": "Sc6Ni16Ge7", "space_group": "Fm-3m", "property": "magnetic moments under pressure", "method": {"name": "r²SCAN, from cells of slightly less and more volume with the shape and atoms relaxed, at 0 K", "program": "dft", "known_error": "In our tests of r²SCAN on three strongly magnetic metals, the net moment's fall with pressure was within 12% of the measured one in two of them, but three times too small in YFe₂, and in 29 crystals whose d ln m/d ln V was 1 or more, another meta-GGA found no magnetic order in half, and typically differed by a factor of two in the rest."}, "caution": "The crystal's structure or ground state is in some doubt; see the notes after the results.", "structure": {"cell": {"a": 11.553}, "sites": [["Sc", "24e", 0.2869, 0, 0], ["Ni", "32f", 0.12, 0.12, 0.12], ["Ni", "32f", 0.3306, 0.3306, 0.3306], ["Ge", "4a", 0, 0, 0], ["Ge", "24d", 0, 0.25, 0.25]], "relaxed_in": "r²SCAN", "starting_structure": "a calculated one from the Materials Project"}, "values": {"log_moment_slope_with_log_volume": 1.86, "hydrostatic_bulk_modulus_GPa": 161}, "ground_state": {"method": "r²SCAN", "program": "dft", "energy_above_hull_meV_per_atom": 0, "magnetic_order": "ferromagnetic", "kind_of_order_is_decided_in_this_method": false}, "notes_on_the_results": {"notes": ["With 2% less and more volume (steps of 0.02 in ln V), and the shape and atoms relaxed, in the same magnetic order, the pressure changes by +3.37 and −3.06 GPa, which is a bulk modulus of 161 GPa.", "The integral of the spin density's size, which is 0.05 μB per atom, changes by −4.20% when squeezed and by +3.26% when stretched, so d ln m/d ln V is 1.86. The net moment changes by −0.011 and +0.002 μB per formula unit.", "The remaining notes are on the crystal's structure and ground state.", "The magnetic order is undecided, since the lowest states are too close to rank with confidence. DFT often gives a metal weak moments that the real one lacks, so this one's may not be real."]}, "run_times": {"this_property": ["r²SCAN relaxation in a fixed cell, 3 runs (29 atoms, 6×6×6 k-mesh, spin-polarised): from 65 s (3 steps) to 95 s (4 steps) on 16 vCPUs (AMD EPYC), summing to 4.0 min."]}}